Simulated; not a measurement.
{"formula": "MoCr5Ir6", "space_group": "Immm", "property": "relaxed structure and formation energy", "method": {"name": "r²SCAN", "program": "dft", "known_error": "On magnetic metals in our tests, it missed measured formation enthalpies by 0.08 eV per atom and volumes by 2% on average. Its competing phases and elements may have used any of our builds. Put on one zero, their energies agreed within 0.13 meV per atom in nine of ten, but about one magnetic run in fifty ended in another state."}, "notes": ["A learned potential took the relaxation's first steps, and DFT finished it. No distortion of lower symmetry was looked for, except any that an order of spins or orbitals brings, so the crystal may be unstable against one.", "The values with spin–orbit coupling rest on a further run, with no atom moved and the spins started along c. All the others leave it out.", "The hull is built from a list of measured and predicted phases of these elements, in the same method. Most of those were relaxed by a learned potential and then loosely by DFT, which in a few left the potential's cell as it was.", "In our tests the cohesive energies of 22 transition metals missed by 0.4 eV per atom on average, and a compound carries its elements' errors in proportion.", "The states at the Fermi level are averaged over about 0.1 eV.", "A label such as Cr1 counts that element's sites, in the structure's order.", "The formation energy is relative to bcc Mo, antiferromagnetic bcc Cr and fcc Ir.", "Our list of phases has no other structure of this formula, so none was compared.", "r²SCAN puts the magnetic metals Cr, Fe and Co too low in energy beside many of their compounds, so one that has been made can seem unstable, most of all where that element is among its competing phases. In our tests, the formation energies of CoSb, Co₂P, Zr₂Co, HfCo₂, FeGe, FeSi and Cr₃Si lay about 0.1 to 0.2 eV per atom above measured ones, but those of Pt's alloys with Cr or Fe (CrPt₃, FePt, FePt₃ and Fe₃Pt) lay about as far below.", "r²SCAN can give a metal moments that are too large, or that the real one lacks, and can choose the wrong order.", "r²SCAN's large moments on Cr made several metals' volumes over 5% too large in our tests."], "structure": {"cell": {"a": 3.867, "b": 7.419, "c": 11.589}, "sites": [["Mo", "2a", 0, 0, 0], ["Cr", "2d", 0.5, 0, 0.5], ["Cr", "4i", 0, 0, 0.3343], ["Cr", "4j", 0.5, 0, 0.172], ["Ir", "4h", 0, 0.2525, 0.5], ["Ir", "8l", 0, 0.248, 0.167]], "relaxed_in": "r²SCAN", "before_relaxation": {"source": "a calculated one from the Alexandria database", "space_group": "Immm", "cell": {"a": 3.803, "b": 7.507, "c": 11.452}, "sites": [["Mo", "2a", 0, 0, 0], ["Cr", "2d", 0.5, 0, 0.5], ["Cr", "4i", 0, 0, 0.3308], ["Cr", "4j", 0.5, 0, 0.1682], ["Ir", "4h", 0, 0.2422, 0.5], ["Ir", "8l", 0, 0.2541, 0.1679]]}}, "values": {"formation_energy_eV_per_atom": -0.24, "energy_above_hull_meV_per_atom": 24, "cohesive_energy_eV_per_atom": 5.72, "band_gap_eV": 0.0, "states_at_fermi_level_per_eV_per_atom": 0.91, "unenhanced_sommerfeld_coefficient_mJ_per_K2_per_mol_of_atoms": 2.14, "density_g_per_cm3": 15.08, "volume_Å3_per_atom": 13.85, "magnetic_order": "antiferromagnetic", "kind_of_order_is_decided_in_this_method": true, "net_moment_μB_per_formula_unit": 0.0, "formation_energy_with_spin_orbit_eV_per_atom": -0.241, "band_gap_with_spin_orbit_eV": 0.0, "states_at_fermi_level_with_spin_orbit_per_eV_per_atom": 0.9, "dimensions_of_bonding": 3, "is_polar": false, "nearest_neighbours_Å": {"Cr–Ir": 2.64, "Mo–Ir": 2.67}, "neighbours": {"Mo": "8 Ir at 2.67 Å and 4 Cr at 2.78 Å [cuboctahedron]", "Cr1": "8 Ir at 2.69 Å and 4 Cr at 2.73 Å [cuboctahedron]", "Cr2": "8 Ir (2 at 2.67, 2 at 2.68 and 4 at 2.69 Å) and 4 Cr (2 at 2.70 and 2 at 2.73 Å) [cuboctahedron]", "Cr3": "8 Ir (2 at 2.64, 4 at 2.67 and 2 at 2.71 Å), 2 Cr at 2.70 Å and 2 Mo at 2.78 Å [cuboctahedron]", "Ir1": "2 Mo at 2.67 Å, 6 Cr (2 at 2.68, 2 at 2.69 and 2 at 2.71 Å) and 4 Ir at 2.74 Å [cuboctahedron]", "Ir2": "7 Cr (1 at 2.64, 3 at 2.67 and 3 at 2.69 Å), 1 Mo at 2.67 Å and 4 Ir (2 at 2.73 and 2 at 2.74 Å) [cuboctahedron]"}, "shortest_distances_of_other_pairs_Å": {"Mo–Mo": 3.87}, "lowest_mixture_of_other_formulas": [{"formula": "CrIr", "space_group": "Pmma", "share_of_atoms": 0.833, "formation_energy_eV_per_atom": -0.249, "structure_is_by_analogy": true}, {"formula": "MoIr", "space_group": "Pmma", "share_of_atoms": 0.167, "formation_energy_eV_per_atom": -0.34, "structure_is_from": "the Materials Project"}], "energy_above_that_mixture_meV_per_atom": 24}, "run_times": {"relaxation_and_ground_state": ["The learned potential PET-OMat, first guess at the structure, which DFT may not use (12 atoms): 10 s on 4 vCPUs (AMD EPYC).", "r²SCAN single point (12 atoms, 72 k-points, spin-polarised): 19 s on 4 vCPUs (AMD EPYC).", "r²SCAN single point, 2 runs (12 atoms, 300 k-points, spin-polarised, light settings): 17 to 44 s each on 16 vCPUs.", "r²SCAN relaxation, 7 runs (spin-polarised): from 16 s (12 atoms, 540 k-points, 4 steps) to 1.8 min (24 atoms, 144 k-points, 7 steps) on 16 vCPUs, summing to 5.9 min.", "r²SCAN single point (12 atoms, 300 k-points, light settings): 8 s on 4 vCPUs (AMD EPYC).", "r²SCAN single point, 36 runs (spin-polarised): from 6 s (12 atoms, 300 k-points, light settings) to 49 s (24 atoms, 180 k-points, light settings) on 16 vCPUs, summing to 12 min.", "r²SCAN single point with band energies (24 atoms, 270 k-points, bands at 120 k-points, spin-polarised): 61 s on 16 vCPUs (AMD EPYC).", "r²SCAN single point with density of states (24 atoms, 72 k-points, 576-point k-mesh for the density of states, spin-polarised): 93 s on 16 vCPUs (AMD EPYC).", "r²SCAN+SOC single point with density of states (24 atoms, 72 k-points, 576-point k-mesh for the density of states): 2.7 min on 16 vCPUs (AMD EPYC).", "Together these used 6.5 vCPU-hours."]}}